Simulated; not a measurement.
{"formula": "La4Te2S3", "space_group": "Cmce", "property": "orbital make-up of the electronic states", "method": {"name": "r²SCAN+rVV10, with Löwdin's projections of the states", "program": "our DFT code", "known_error": "In our tests on 61 crystals, our DFT code and VASP agreed within 0.05 eV on a centre and 1 point on a share nine times in ten, but another choice of orbitals often changes a share by 10 to 60% of itself, and typically moves a centre by 0.1 eV, or by 0.3 for an early metal's d and 0.7 for a metal's p."}, "notes": ["Our DFT code projects the states on free atoms' orbitals, made orthogonal by Löwdin's method, and our own script averages over energy, so counts and shares are approximate.", "A shell's centre is the mean energy of the middle 80% of its filled states, over all its element's atoms, and its marks are the means around their 10% and 90% points. Its count includes its share of the bonds, so a formally empty shell has one too.", "Energies are from the Fermi level, and states are counted down to −12 eV, or −17 for La 5d, Te 5s, Te 5p and S 3p. A shell may have gaps between its marks, so its centre is a mean and needn't be a level. Weight in a distant band can pull a mark far out, and the centre too.", "Densities of states are of both spins, and are converged to about 5%, except beside narrow peaks and in dips. Those at the Fermi level are averaged over about 0.1 eV, so beside a steep edge they take in its tail.", "The rest of the states lies in shells that aren't named, such as most elements' outer s, or in no orbital, as between the atoms. Most metals' empty p shells aren't projected on, so their neighbours' counts and shares take in part of that weight.", "The d shell of La is wide enough to take in part of the neighbours' states, so its weight in the filled states and at the Fermi level can be too high.", "The f shell of La is empty in the free atom, so its count is mixed in from other states, and its weight in the filled states and at the Fermi level depends much on the projection.", "These states are calculated without spin–orbit coupling, which would split Te 5p."], "values": {"filled_shells": {"La 5d": {"electrons_per_atom": 2.0, "centre_eV": null, "lower_mark_eV": null, "upper_mark_eV": -0.3}, "La 4f": {"electrons_per_atom": 0.2, "centre_eV": -2.84, "lower_mark_eV": -4.8, "upper_mark_eV": -0.2}, "Te 5s": {"electrons_per_atom": 1.7, "centre_eV": -11.8, "lower_mark_eV": -12.0, "upper_mark_eV": -11.2}, "Te 5p": {"electrons_per_atom": 4.4, "centre_eV": -3.37, "lower_mark_eV": -5.0, "upper_mark_eV": -2.3}, "S 3p": {"electrons_per_atom": 4.5, "centre_eV": -4.36, "lower_mark_eV": -5.3, "upper_mark_eV": -2.9}}, "states_at_the_fermi_level_per_eV_per_atom": 0.24, "mean_states_per_eV_per_atom_in_ranges_from_the_fermi_level": {"−1.5 to 0 eV": 0.15, "−0.3 to 0 eV": 0.42, "0 to 0.3 eV": 0.46, "0 to 1.5 eV": 2.25}, "shares_at_the_fermi_level_percent": {"La 5d": 75, "La 4f": 12, "S 3p": 3, "Te 5p": 2, "Te 5s": 1, "the rest": 7}, "states_at_the_fermi_level_per_eV_per_atom_of_its_element": {"La 5d": 0.41, "La 4f": 0.068, "Te 5s": 0.006, "Te 5p": 0.024, "S 3p": 0.02}}, "structure": {"cell": {"a": 7.804, "b": 16.32, "c": 7.871}, "sites": [["La", "8e", 0.25, 0.0348, 0.25], ["La", "8f", 0, 0.1993, 0.9569], ["Te", "8f", 0, 0.1069, 0.5776], ["S", "4a", 0, 0, 0], ["S", "8e", 0.25, 0.2115, 0.25]], "relaxed_in": "r²SCAN+rVV10", "starting_structure": "a calculated one from the Alexandria database"}, "ground_state": {"method": "r²SCAN+rVV10", "program": "our DFT code", "energy_above_hull_meV_per_atom": 86, "magnetic_order": "none"}, "notes_on_the_results": {"notes": ["Part of La 5d lies far down, among the s bands, which pull its lower mark down to −10.2 eV, and can pull its centre too, which comes out at −3.87 eV, so neither is given as a value.", "Within 1.5 eV of the Fermi level the density of states, per eV and atom and averaged over about 0.1 eV, is highest (7.94) at +1.40 eV. Unaveraged, it is under 0.002, as in a gap or a very light band, from about −1.67 to −1.22 eV."]}, "run_times": {"this_property": ["Our DFT code, r²SCAN+rVV10 single point with density of states (18 atoms, 5×5×5 k-mesh, 900-point k-mesh for the density of states): 85 s on 16 vCPUs (Intel Xeon)."]}}